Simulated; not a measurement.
{"formula": "Ba2YTaO6", "space_group": "I4/m", "property": "point defect", "of": {"defect": "O vacancy", "site": ["O", "4e", 0, 0, 0.2645]}, "method": {"name": "HSE06 supercell at one k-point, with the atoms held where r²SCAN left them after a search in PBEsol, and corrected for its size", "program": "VASP 6.6.1, with our DFT code for the band gap and the permittivities, and pydefect 0.10.1 for the correction", "known_error": "Seven anion vacancies' levels were 0.5 eV from measured ones on average."}, "notes": ["In such a compound of Ta, HSE06's gap may be too wide as well as too narrow, and the levels' depths err with it.", "The remaining notes are on the crystal's structure and ground state.", "In a wide-gap oxide of Ti, V, Nb, Ta, Mo or W, the gap in r²SCAN is typically 0 to 15% below the measured edge of absorption, by our tests."], "caution": "Some of these results are doubtful; see the notes after them.", "structure": {"cell": {"a": 5.965, "c": 8.48}, "sites": [["Ba", "4d", 0, 0.5, 0.25], ["Y", "2a", 0, 0, 0], ["Ta", "2b", 0, 0, 0.5], ["O", "4e", 0, 0, 0.2645], ["O", "8h", 0.2394, 0.29, 0]], "relaxed_in": "r²SCAN", "starting_structure": "a calculated one from the Materials Project"}, "values": {"host_band_gap_eV": 5.06, "stable_charges": [2, 1, 0], "further_charges_may_be_stable": true, "transition_levels": [{"charges": "+2/+1", "above_valence_band_eV": 3.51, "below_conduction_band_eV": 1.55}, {"charges": "+1/0", "above_valence_band_eV": 4.3, "below_conduction_band_eV": 0.76}]}, "ground_state": {"method": "r²SCAN", "program": "our DFT code", "energy_above_hull_meV_per_atom": 0, "magnetic_order": "none"}, "notes_on_the_results": {"notes": ["Charges from +2 to 0 were calculated, in a supercell of 60 atoms whose images lie 10.3 Å apart. There, at one mean-value k-point, away from Γ, VASP relaxed eight defect structures with PBEsol, and then, with r²SCAN, the best at each charge that the defect held. A relaxation stops, often at its first step in the second functional, once it is predicted to gain under 4 meV more in the first or 8 meV in the second, and that gain is counted. One that runs out of steps may have up to 50 meV left. The size correction (after Kumagai and Oba) uses a static permittivity of 34 to 36 by axis. Of two sites it is on the one that is lowest at a charge of +2, by 0.03 eV in PBEsol. Its other charges were started only there, and on another site its levels may differ.", "VASP then ran HSE06 on three of the defect's structures and on the perfect cell, with the atoms held. Those are the states that were stable in r²SCAN or might become so, and the hybrid hasn't tested any other charge. The valence-band top is the perfect cell's highest level, moved by r²SCAN's step from its k-point to the true top, and the gap of 5.1 eV is HSE06's by our DFT code. These values leave out spin–orbit coupling, which narrows the ground state's gap by 0.07 eV.", "As the Fermi level rises through the gap, the defect's charge goes from +2 to +1, then 0. (+2/+1) lies 3.51 eV above the valence-band top and 1.55 eV below the conduction-band bottom. (+1/0) lies 4.30 eV above the valence-band top and 0.76 eV below the conduction-band bottom. No negative state was found to be stable in the gap.", "Counting from the valence-band top, the study from r²SCAN's energies, in the same gap, has (+2/+1) at 3.50 eV; (+1/0) at 4.31 eV.", "At a charge of +2, its nearest Ta (at first 2.00 Å away) moves about 0.15 Å outwards, and its nearest Y (at first 2.24 Å away) moves about 0.15 Å outwards. At a charge of +1, with one unpaired electron and 48% of the atoms' spin on one Y and one Ta, its nearest Ta (at first 2.00 Å away) moves about 0.1 Å outwards, and its nearest Y (at first 2.24 Å away) moves about 0.05 Å outwards. At a charge of 0, its nearest Ta (at first 2.00 Å away) moves by under 0.05 Å on average, and its nearest Y (at first 2.24 Å away) moves about 0.05 Å inwards.", "No run was made at a negative charge, since the search stops where PBEsol shows no level of the defect's own for more electrons, so such a state isn't ruled out."]}, "run_times": {"this_property": ["Our DFT code, HSE06 single point with band energies (10 atoms, 4×4×4 k-mesh, bands at 2 k-points): 33 s on 16 vCPUs (Intel Xeon).", "Our DFT code, r²SCAN single point with band energies (10 atoms, 5×5×5 k-mesh, bands at 4 k-points): 14 s on 4 vCPUs (Intel Xeon).", "Our DFT code, r²SCAN DFPT Γ-point phonons, permittivity and Born charges with their ground state (10 atoms, 4×4×4 k-mesh, further k-points of its own for the field's response): 20 s on 16 vCPUs (AMD EPYC).", "pydefect, finite-size charge corrections, 9 runs: 2 to 3 s each on 4 vCPUs, summing to 21 s.", "Its runs, timed or not, include those on the perfect crystal, and the semilocal search for the defect's structures."]}}